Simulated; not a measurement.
{"formula": "ZnCrVO4", "space_group": "Imma", "property": "electronic permittivity and Born charges", "method": {"name": "HSE06 perturbation theory, with the ions held, on the structure from r²SCAN+U (U = 1 eV on Cr and 1 eV on V), in its magnetic order and averaged over that order's domains", "program": "dft", "known_error": "In our tests of HSE06 on 15 magnetic insulators, beside four in which it gave no value or didn't finish, the electronic permittivity was typically 6% from the measured one, and no crystal's mean error was much over 10%, except in two compounds of Eu, whose values were 20 and 51% too high."}, "notes": ["The indices and the reflectance, at normal incidence, hold well below the gap and above the vibrations, and the polarisability is by Clausius and Mossotti's relation. A single permittivity is a mean over directions, and the single index and the reflectance follow from the mean electronic permittivity. The principal indices are listed lowest first, and the birefringence is their spread.", "Tensors have x along a and y in the plane of a and b, and a Born tensor is that of the atom at its site's listed position, with a row for each direction of the field. An element's sites are numbered in the structure's order.", "The structure's stability wasn't tested in HSE06.", "The remaining notes are on the crystal's structure and ground state.", "In our tests on oxides, the gap in r²SCAN with a U missed measured ones by 0.5 eV on average, and was about as often too wide as too narrow.", "r²SCAN+U can choose the wrong magnetic order, or give one to a crystal that really has none."], "caution": "Some of these results are doubtful; see the notes after them.", "values": {"electronic_permittivity": 4.45, "refractive_index": 2.11, "principal_refractive_indices": [2.081, 2.1, 2.145], "birefringence": 0.064, "reflectance_below_the_gap": 0.127, "electronic_polarisability_Å3_per_formula_unit": 9.36, "electronic_permittivity_tensor": [[4.41, 0, 0], [0, 4.6, 0], [0, 0, 4.33]], "born_charges_e": [{"site": "Zn", "mean": 2.33, "tensor": [[2.31, 0, 0], [0, 2.37, 0], [0, 0, 2.31]]}, {"site": "Cr", "mean": 3.0, "tensor": [[3.62, 0, 0.81], [0, 2.45, 0], [0.78, 0, 2.94]]}, {"site": "V", "mean": 3.19, "tensor": [[2.7, 0, 0], [0, 3.87, 0.82], [0, 0.84, 3.0]]}, {"site": "O1", "mean": -2.11, "tensor": [[-2.16, 0, 0], [0, -2.12, 0], [0, 0, -2.04]]}, {"site": "O2", "mean": -2.15, "tensor": [[-2.15, 0, -0.04], [0, -2.23, 0], [-0.04, 0, -2.08]]}]}, "structure": {"cell": {"a": 5.93, "b": 5.894, "c": 8.392}, "sites": [["Zn", "4e", 0, 0.25, 0.6239], ["Cr", "4c", 0.25, 0.25, 0.25], ["V", "4a", 0, 0, 0], ["O", "8h", 0, 0.0234, 0.2421], ["O", "8i", 0.2299, 0.25, 0.0118]], "relaxed_in": "r²SCAN+U (U = 1 eV on Cr and 1 eV on V)", "starting_structure": "a calculated one from the Alexandria database"}, "ground_state": {"method": "r²SCAN+U", "program": "dft", "energy_above_hull_meV_per_atom": 5, "magnetic_order": "ferrimagnetic"}, "notes_on_the_results": {"notes": ["Where the gap without exact exchange is narrow or closed, as it is here, HSE06's electronic permittivity can be far off."]}, "run_times": {"this_property": ["HSE06 single point (14 atoms, 60 k-points, spin-polarised): 3.2 min on 16 vCPUs (AMD EPYC).", "HSE06 DFPT permittivity and Born charges with their ground state (14 atoms, 60 k-points, further k-points of its own for the field's response, spin-polarised): 6.8 min on 32 vCPUs (Intel Xeon).", "Together these used 4.5 vCPU-hours."]}}